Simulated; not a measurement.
{"formula": "ZrW2O8", "space_group": "P2_13", "property": "point defect", "of": {"defect": "O vacancy", "site": ["O", "4a", 0.484, 0.484, 0.484]}, "method": {"name": "HSE06 supercell at one k-point, with the atoms held where r²SCAN left them after a search in PBEsol, and corrected for its size", "program": "VASP 6.6.1, with our DFT code for the band gap and the permittivities, and pydefect 0.10.1 for the correction", "known_error": "Seven anion vacancies' levels were 0.5 eV from measured ones on average."}, "notes": ["Each charge's spin was chosen at a k-point that splits degenerate levels, and in PBEsol unless another came close there, so a higher one may be the true one.", "In such a compound of W, HSE06's gap may be too wide as well as too narrow, and the levels' depths err with it.", "The remaining notes are on the crystal's structure and ground state.", "In a wide-gap oxide of Ti, V, Nb, Ta, Mo or W, the gap in r²SCAN is typically 0 to 15% below the measured edge of absorption, by our tests."], "caution": "Some of these results are doubtful; see the notes after them.", "structure": {"cell": {"a": 9.21}, "sites": [["Zr", "4a", 0.2516, 0.2516, 0.2516], ["W", "4a", 0.5914, 0.5914, 0.5914], ["W", "4a", 0.8497, 0.8497, 0.8497], ["O", "4a", 0.484, 0.484, 0.484], ["O", "4a", 0.7409, 0.7409, 0.7409], ["O", "12b", 0.036, 0.8064, 0.8166], ["O", "12b", 0.0442, 0.3036, 0.188]], "relaxed_in": "r²SCAN", "starting_structure": "a measured one from the Crystallography Open Database"}, "values": {"host_band_gap_eV": 5.18, "stable_charges": [2, 1, 0], "further_charges_may_be_stable": true, "transition_levels": [{"charges": "+2/+1", "above_valence_band_eV": 3.77, "below_conduction_band_eV": 1.42}, {"charges": "+1/0", "above_valence_band_eV": 4.22, "below_conduction_band_eV": 0.96}]}, "ground_state": {"method": "r²SCAN", "program": "our DFT code", "energy_above_hull_meV_per_atom": 47, "magnetic_order": "none"}, "notes_on_the_results": {"notes": ["Charges from +2 to 0 were calculated, in a supercell of 88 atoms whose images lie 13.0 Å apart. There, at one mean-value k-point, away from Γ, VASP relaxed seven defect structures with PBEsol, and then, with r²SCAN, the best at each charge that the defect held. A relaxation stops, often at its first step in the second functional, once it is predicted to gain under 4 meV more in the first or 8 meV in the second, and that gain is counted. One that runs out of steps may have up to 50 meV left. The size correction (after Kumagai and Oba) uses a static permittivity of 11.5. Of three sites it is on the one that is lowest at a charge of +2, by 0.10 and 2.76 eV in PBEsol. Its other charges were started only there, and on another site its levels may differ. Of the four sites that O has, only three were calculated.", "VASP then ran HSE06 on four of the defect's structures and on the perfect cell, with the atoms held. Those are the states that were stable in r²SCAN or might become so, and the hybrid hasn't tested any other charge. The valence-band top is the perfect cell's highest level, moved by r²SCAN's step from its k-point to the true top, and the gap of 5.2 eV is HSE06's by our DFT code. These values leave out spin–orbit coupling, which narrows the ground state's gap by 0.04 eV.", "As the Fermi level rises through the gap, the defect's charge goes from +2 to +1, then 0. (+2/+1) lies 3.77 eV above the valence-band top and 1.42 eV below the conduction-band bottom. (+1/0) lies 4.22 eV above the valence-band top and 0.96 eV below the conduction-band bottom. No negative state was found to be stable in the gap.", "Counting from the valence-band top, the study from r²SCAN's energies, in the same gap, has (+2/+1) at 3.32 eV; (+1/0) unsettled at 4.60 eV. That study's energy at a charge of +1 isn't plain r²SCAN's, whose self-interaction tends to spread a carrier. The trapped electron's energy is taken from its orbital, as calculated in the same structure without that carrier.", "At a charge of +2, its nearest W (at first 1.71 Å away) moves about 0.65 Å outwards. At a charge of +1, with one unpaired electron and 64% of the atoms' spin on one W, its nearest W (at first 1.71 Å away) moves about 0.65 Å outwards. At a charge of 0, with two unpaired electrons and 76% of the atoms' spin on two W, its nearest W (at first 1.71 Å away) moves about 0.7 Å outwards.", "With self-interaction taken out, the study in r²SCAN traps an electron 1.86 eV from the conduction-band bottom, at a charge of +1. Methods can differ by half an eV or more on such a carrier, even on one structure.", "No run was made at a negative charge, since the search stops where PBEsol shows no level of the defect's own for more electrons, so such a state isn't ruled out.", "The remaining notes are on the crystal's structure and ground state.", "Another structure of this formula, one built by analogy with a form of ZrMo₂O₈, in space group C2/m, lies 5 meV per atom below the crystal."]}, "run_times": {"this_property": ["Our DFT code, HSE06 single point with band energies (44 atoms, 2×2×2 k-mesh, bands at 1 k-point): 3.4 min on 16 vCPUs (AMD EPYC).", "Our DFT code, r²SCAN single point with band energies (44 atoms, 32 k-points, bands at 4 k-points): 14 s on 16 vCPUs (AMD EPYC).", "Our DFT code, r²SCAN DFPT Γ-point phonons, permittivity and Born charges with their ground state (44 atoms, 3×3×3 k-mesh, further k-points of its own for the field's response): 4.0 min on 16 vCPUs (AMD EPYC).", "pydefect, finite-size charge corrections, 13 runs: 2 to 4 s each on 4 vCPUs, summing to 33 s.", "Its runs, timed or not, include those on the perfect crystal, and the semilocal search for the defect's structures."]}}